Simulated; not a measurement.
{"material": "amorphous Er₀.₆Nb₀.₄O₁.₉ on GaN", "family": "amorphous insulators on GaN and silicon carbide", "design": {"channel": "GaN", "host": "Er", "guest": "Nb", "share": 0.4, "nitrogen": 0}, "what": "one periodic stack of amorphous Er₀.₆Nb₀.₄O₁.₉ and GaN(0001), with two interfaces", "formula": "Er22Ga120Nb14H18N120O77", "method": "Quenched from the melt with the learned potential PET-MAD, and partly relaxed in r²SCAN (our DFT code) with the channel's inner planes held. The barriers use this stack's line-up, HSE06 edges for the channel, and dielectric-dependent PBE0 edges for the vibrating glass. The channel is two mirrored halves, whose backs are capped with hydrogen and face each other across a gap.", "check_against_measurements": {"summary": "Barriers for holes were compared with 18 photoemission values from three groups, mostly of simple oxides on GaN. A change of insulator within one group's values was 0.63 eV off, against 1.03 eV for predicting no change, but among the metal oxides alone it was hardly better than predicting no change. Barriers for electrons failed the same check (1.6 eV off, no better than no change), and oxynitrides, the interface's own dipole and the other properties are unchecked.", "properties": {"barrier for holes": {"bar": "missed, with an error in a change of 0.63 eV, where 0.5 was allowed and predicting no change gives 1.03", "least_change_taken_as_resolved": "0.65 eV"}}, "failed": {"barrier for electrons": "an error in a change of 1.63 eV, against a bar of 0.50 and 1.60 for predicting no change"}}, "known_limit": "Against 12 measured cases on GaN and SiC, ten of this method's conduction edges were within about 0.8 eV, as often high as low. MgO's was about 3 eV too low, and that of an oxide of Al and Ti 1.5 eV too high. So a change in the barrier for electrons between insulators was no better than predicting none. Where our DFT code holds a lanthanide's 4f shell in the core, it uses pslibrary's PAW files with an added f projector. That projector was set by agreement with VASP, so a repeat in VASP isn't wholly independent.", "caveats": ["The learned potential treated Er as Y. DFT has Er with its 4f shell in the core, so the edges leave out any 4f levels.", "By our own rule, a cell is partly crystallised if its cations' strongest Bragg peak is over half a perfect crystal's. Glassy ones have 0.15 to 0.4 of it, and some lie between.", "The hybrid's gaps of these glasses can miss those of real films by about 2 eV either way. Silica's is 9.9 eV against a measured 8.9 (Afanas'ev and Stesmans, 2000), and MgO's barriers on GaN are 2.3 eV for holes and 0.1 for electrons, against a measured 1.2 and 2.8 (Supardan and colleagues, 2019)."], "quench_ps": 13.8, "partly_crystallised": false, "strongest_bragg_peak_of_the_cations": 0.297, "barriers_ev": {"electrons": 0.96, "holes": 1.256}, "r2scan_gap_at_one_k_point_ev": 2.359, "largest_force_left_ev_angstrom": 0.056, "structure_from_learned_potential": {"lattice_angstrom": [[9.567, 5.524, 0.0], [-9.567, 5.524, 0.0], [0.0, 0.0, 46.528]], "sites_fractional": [["Ga", 0.0087, 0.5044, 0.6028], ["Ga", 0.1583, 0.8309, 0.6039], ["Ga", 0.0011, 0.0057, 0.606], ["Ga", 0.1678, 0.3335, 0.6046], ["Ga", 0.3377, 0.6671, 0.6017], ["Ga", 0.3373, 0.1686, 0.6025], ["Ga", 0.4988, 0.4953, 0.6017], ["Ga", 0.6667, 0.8369, 0.6022], ["Ga", 0.4958, 0.9982, 0.603], ["Ga", 0.6703, 0.3361, 0.6], ["Ga", 0.8317, 0.6715, 0.6039], ["Ga", 0.8334, 0.1693, 0.6044], ["N", 0.1711, 0.6722, 0.5893], ["N", 0.3274, 0.9969, 0.5898], ["N", 0.1692, 0.1678, 0.5904], ["N", 0.333, 0.4964, 0.5888], ["N", 0.5, 0.835, 0.5883], ["N", 0.5017, 0.3322, 0.5876], ["N", 0.6641, 0.6665, 0.5893], ["N", 0.8361, 0.0042, 0.59], ["N", 0.6655, 0.1655, 0.5892], ["N", 0.8401, 0.5072, 0.5899], ["N", 0.9969, 0.838, 0.59], ["N", 0.0009, 0.3335, 0.5895], ["Ga", 0.1674, 0.6679, 0.5473], ["Ga", 0.3323, 0.9992, 0.5476], ["Ga", 0.1666, 0.1667, 0.548], ["Ga", 0.3327, 0.4988, 0.5471], ["Ga", 0.5, 0.8336, 0.5469], ["Ga", 0.4997, 0.3329, 0.5463], ["Ga", 0.6665, 0.6667, 0.5473], ["Ga", 0.8345, 0.001, 0.5479], ["Ga", 0.6668, 0.1657, 0.5473], ["Ga", 0.8351, 0.502, 0.5474], ["Ga", 0.9997, 0.8347, 0.5478], ["Ga", 0.0002, 0.3329, 0.5477], ["N", 0.0, 0.5, 0.5335], ["N", 0.1667, 0.8333, 0.5335], ["N", 0.0, 0.0, 0.5335], ["N", 0.1667, 0.3333, 0.5335], ["N", 0.3333, 0.6667, 0.5335], ["N", 0.3333, 0.1667, 0.5335], ["N", 0.5, 0.5, 0.5335], ["N", 0.6667, 0.8333, 0.5335], ["N", 0.5, 0.0, 0.5335], ["N", 0.6667, 0.3333, 0.5335], ["N", 0.8333, 0.6667, 0.5335], ["N", 0.8333, 0.1667, 0.5335], ["Ga", 0.0, 0.5, 0.4914], ["Ga", 0.1667, 0.8333, 0.4914], ["Ga", 0.0, 0.0, 0.4914], ["Ga", 0.1667, 0.3333, 0.4914], ["Ga", 0.3333, 0.6667, 0.4914], ["Ga", 0.3333, 0.1667, 0.4914], ["Ga", 0.5, 0.5, 0.4914], ["Ga", 0.6667, 0.8333, 0.4914], ["Ga", 0.5, 0.0, 0.4914], ["Ga", 0.6667, 0.3333, 0.4914], ["Ga", 0.8333, 0.6667, 0.4914], ["Ga", 0.8333, 0.1667, 0.4914], ["N", 0.1667, 0.6667, 0.4776], ["N", 0.3333, 1.0, 0.4776], ["N", 0.1667, 0.1667, 0.4776], ["N", 0.3333, 0.5, 0.4776], ["N", 0.5, 0.8333, 0.4776], ["N", 0.5, 0.3333, 0.4776], ["N", 0.6667, 0.6667, 0.4776], ["N", 0.8333, 1.0, 0.4776], ["N", 0.6667, 0.1667, 0.4776], ["N", 0.8333, 0.5, 0.4776], ["N", 0.0, 0.8333, 0.4776], ["N", 1.0, 0.3333, 0.4776], ["Ga", 0.1667, 0.6667, 0.4356], ["Ga", 0.3333, 1.0, 0.4356], ["Ga", 0.1667, 0.1667, 0.4356], ["Ga", 0.3333, 0.5, 0.4356], ["Ga", 0.5, 0.8333, 0.4356], ["Ga", 0.5, 0.3333, 0.4356], ["Ga", 0.6667, 0.6667, 0.4356], ["Ga", 0.8333, 1.0, 0.4356], ["Ga", 0.6667, 0.1667, 0.4356], ["Ga", 0.8333, 0.5, 0.4356], ["Ga", 0.0, 0.8333, 0.4356], ["Ga", 1.0, 0.3333, 0.4356], ["N", 0.0, 0.5, 0.4218], ["N", 0.1667, 0.8333, 0.4218], ["N", 0.0, 0.0, 0.4218], ["N", 0.1667, 0.3333, 0.4218], ["N", 0.3333, 0.6667, 0.4218], ["N", 0.3333, 0.1667, 0.4218], ["N", 0.5, 0.5, 0.4218], ["N", 0.6667, 0.8333, 0.4218], ["N", 0.5, 0.0, 0.4218], ["N", 0.6667, 0.3333, 0.4218], ["N", 0.8333, 0.6667, 0.4218], ["N", 0.8333, 0.1667, 0.4218], ["Ga", 0.0, 0.5, 0.3797], ["Ga", 0.1667, 0.8333, 0.3797], ["Ga", 0.0, 0.0, 0.3797], ["Ga", 0.1667, 0.3333, 0.3797], ["Ga", 0.3333, 0.6667, 0.3797], ["Ga", 0.3333, 0.1667, 0.3797], ["Ga", 0.5, 0.5, 0.3797], ["Ga", 0.6667, 0.8333, 0.3797], ["Ga", 0.5, 0.0, 0.3797], ["Ga", 0.6667, 0.3333, 0.3797], ["Ga", 0.8333, 0.6667, 0.3797], ["Ga", 0.8333, 0.1667, 0.3797], ["N", 0.1667, 0.6667, 0.366], ["N", 0.3333, 1.0, 0.366], ["N", 0.1667, 0.1667, 0.366], ["N", 0.3333, 0.5, 0.366], ["N", 0.5, 0.8333, 0.366], ["N", 0.5, 0.3333, 0.366], ["N", 0.6667, 0.6667, 0.366], ["N", 0.8333, 1.0, 0.366], ["N", 0.6667, 0.1667, 0.366], ["N", 0.8333, 0.5, 0.366], ["N", 0.0, 0.8333, 0.366], ["N", 1.0, 0.3333, 0.366], ["H", 0.3333, 1.0, 0.3441], ["H", 0.1667, 0.1667, 0.3441], ["H", 0.3333, 0.5, 0.3441], ["H", 0.5, 0.8333, 0.3441], ["H", 0.6667, 0.6667, 0.3441], ["H", 0.6667, 0.1667, 0.3441], ["H", 0.8333, 0.5, 0.3441], ["H", 0.0, 0.8333, 0.3441], ["H", 1.0, 0.3333, 0.3441], ["Ga", 0.9993, 0.4945, 0.9967], ["Ga", 0.1616, 0.8285, 0.9981], ["Ga", 0.0, 0.0128, 0.0002], ["Ga", 0.1778, 0.3399, 0.0014], ["Ga", 0.3319, 0.6667, 0.9998], ["Ga", 0.3301, 0.1637, 0.0005], ["Ga", 0.5018, 0.4991, 0.9996], ["Ga", 0.6663, 0.8328, 0.0017], ["Ga", 0.4996, 0.001, 0.0001], ["Ga", 0.6665, 0.334, 0.9992], ["Ga", 0.831, 0.6671, 0.9986], ["Ga", 0.829, 0.165, 0.0028], ["N", 0.1633, 0.6631, 0.0126], ["N", 0.3294, 0.9962, 0.0126], ["N", 0.1702, 0.1703, 0.0147], ["N", 0.3409, 0.5071, 0.0143], ["N", 0.4975, 0.8335, 0.014], ["N", 0.4992, 0.3314, 0.0134], ["N", 0.6645, 0.6647, 0.0139], ["N", 0.8301, 0.9991, 0.0151], ["N", 0.6626, 0.1684, 0.0144], ["N", 0.8345, 0.4996, 0.012], ["N", 0.9994, 0.8395, 0.0125], ["N", 0.0034, 0.3324, 0.0136], ["Ga", 0.1659, 0.666, 0.0549], ["Ga", 0.3323, 0.9989, 0.0552], ["Ga", 0.167, 0.1669, 0.0563], ["Ga", 0.335, 0.5015, 0.056], ["Ga", 0.4993, 0.8332, 0.0558], ["Ga", 0.5002, 0.3332, 0.0556], ["Ga", 0.6666, 0.666, 0.0557], ["Ga", 0.8333, 0.9996, 0.0565], ["Ga", 0.6656, 0.167, 0.0561], ["Ga", 0.8341, 0.5001, 0.0547], ["Ga", 0.0001, 0.8342, 0.0548], ["Ga", 0.0011, 0.3343, 0.0555], ["N", 0.0, 0.5, 0.0696], ["N", 0.1667, 0.8333, 0.0696], ["N", 0.0, 0.0, 0.0696], ["N", 0.1667, 0.3333, 0.0696], ["N", 0.3333, 0.6667, 0.0696], ["N", 0.3333, 0.1667, 0.0696], ["N", 0.5, 0.5, 0.0696], ["N", 0.6667, 0.8333, 0.0696], ["N", 0.5, 0.0, 0.0696], ["N", 0.6667, 0.3333, 0.0696], ["N", 0.8333, 0.6667, 0.0696], ["N", 0.8333, 0.1667, 0.0696], ["Ga", 0.0, 0.5, 0.1116], ["Ga", 0.1667, 0.8333, 0.1116], ["Ga", 0.0, 0.0, 0.1116], ["Ga", 0.1667, 0.3333, 0.1116], ["Ga", 0.3333, 0.6667, 0.1116], ["Ga", 0.3333, 0.1667, 0.1116], ["Ga", 0.5, 0.5, 0.1116], ["Ga", 0.6667, 0.8333, 0.1116], ["Ga", 0.5, 0.0, 0.1116], ["Ga", 0.6667, 0.3333, 0.1116], ["Ga", 0.8333, 0.6667, 0.1116], ["Ga", 0.8333, 0.1667, 0.1116], ["N", 0.1667, 0.6667, 0.1254], ["N", 0.3333, 1.0, 0.1254], ["N", 0.1667, 0.1667, 0.1254], ["N", 0.3333, 0.5, 0.1254], ["N", 0.5, 0.8333, 0.1254], ["N", 0.5, 0.3333, 0.1254], ["N", 0.6667, 0.6667, 0.1254], ["N", 0.8333, 1.0, 0.1254], ["N", 0.6667, 0.1667, 0.1254], ["N", 0.8333, 0.5, 0.1254], ["N", 0.0, 0.8333, 0.1254], ["N", 1.0, 0.3333, 0.1254], ["Ga", 0.1667, 0.6667, 0.1675], ["Ga", 0.3333, 1.0, 0.1675], ["Ga", 0.1667, 0.1667, 0.1675], ["Ga", 0.3333, 0.5, 0.1675], ["Ga", 0.5, 0.8333, 0.1675], ["Ga", 0.5, 0.3333, 0.1675], ["Ga", 0.6667, 0.6667, 0.1675], ["Ga", 0.8333, 1.0, 0.1675], ["Ga", 0.6667, 0.1667, 0.1675], ["Ga", 0.8333, 0.5, 0.1675], ["Ga", 0.0, 0.8333, 0.1675], ["Ga", 1.0, 0.3333, 0.1675], ["N", 0.0, 0.5, 0.1812], ["N", 0.1667, 0.8333, 0.1812], ["N", 0.0, 0.0, 0.1812], ["N", 0.1667, 0.3333, 0.1812], ["N", 0.3333, 0.6667, 0.1812], ["N", 0.3333, 0.1667, 0.1812], ["N", 0.5, 0.5, 0.1812], ["N", 0.6667, 0.8333, 0.1812], ["N", 0.5, 0.0, 0.1812], ["N", 0.6667, 0.3333, 0.1812], ["N", 0.8333, 0.6667, 0.1812], ["N", 0.8333, 0.1667, 0.1812], ["Ga", 0.0, 0.5, 0.2233], ["Ga", 0.1667, 0.8333, 0.2233], ["Ga", 0.0, 0.0, 0.2233], ["Ga", 0.1667, 0.3333, 0.2233], ["Ga", 0.3333, 0.6667, 0.2233], ["Ga", 0.3333, 0.1667, 0.2233], ["Ga", 0.5, 0.5, 0.2233], ["Ga", 0.6667, 0.8333, 0.2233], ["Ga", 0.5, 0.0, 0.2233], ["Ga", 0.6667, 0.3333, 0.2233], ["Ga", 0.8333, 0.6667, 0.2233], ["Ga", 0.8333, 0.1667, 0.2233], ["N", 0.1667, 0.6667, 0.237], ["N", 0.3333, 1.0, 0.237], ["N", 0.1667, 0.1667, 0.237], ["N", 0.3333, 0.5, 0.237], ["N", 0.5, 0.8333, 0.237], ["N", 0.5, 0.3333, 0.237], ["N", 0.6667, 0.6667, 0.237], ["N", 0.8333, 1.0, 0.237], ["N", 0.6667, 0.1667, 0.237], ["N", 0.8333, 0.5, 0.237], ["N", 0.0, 0.8333, 0.237], ["N", 1.0, 0.3333, 0.237], ["H", 0.3333, 1.0, 0.259], ["H", 0.1667, 0.1667, 0.259], ["H", 0.3333, 0.5, 0.259], ["H", 0.5, 0.8333, 0.259], ["H", 0.6667, 0.6667, 0.259], ["H", 0.6667, 0.1667, 0.259], ["H", 0.8333, 0.5, 0.259], ["H", 0.0, 0.8333, 0.259], ["H", 1.0, 0.3333, 0.259], ["O", 0.0438, 0.5124, 0.6419], ["O", 0.3067, 0.2469, 0.828], ["O", 0.1105, 0.8971, 0.6989], ["O", 0.0182, 0.361, 0.7757], ["O", 0.2152, 0.3645, 0.9625], ["O", 0.9778, 0.5733, 0.7998], ["Nb", 0.0427, 0.5535, 0.7634], ["O", 0.2607, 0.2369, 0.7637], ["O", 0.119, 0.8223, 0.6441], ["O", 0.5922, 0.8086, 0.6992], ["O", 0.6424, 0.3218, 0.9575], ["O", 0.3771, 0.1781, 0.6422], ["Er", 0.9799, 0.861, 0.9432], ["O", 0.1619, 0.3295, 0.6444], ["O", 0.0115, 0.0713, 0.8134], ["Er", 0.1799, 0.3079, 0.8041], ["Nb", 0.5201, 0.1477, 0.7237], ["O", 0.979, 0.6678, 0.7473], ["Er", 0.6914, 0.1759, 0.9313], ["Er", 0.9304, 0.7491, 0.788], ["O", 0.4775, 0.9854, 0.6421], ["O", 0.4478, 0.4877, 0.8017], ["O", 0.98, 0.7805, 0.839], ["Nb", 0.4772, 0.3051, 0.9386], ["O", 0.5016, 0.7096, 0.9112], ["Er", 0.8644, 0.3691, 0.6689], ["O", 0.3436, 0.6342, 0.6403], ["Nb", 0.5717, 0.6346, 0.7773], ["Nb", 0.5312, 0.327, 0.6643], ["O", 0.7385, 0.567, 0.8691], ["O", 0.0061, 0.4712, 0.9575], ["O", 0.3407, 0.6745, 0.9585], ["O", 0.3999, 0.1863, 0.6958], ["Er", 0.3582, 0.3558, 0.7213], ["O", 0.7103, 0.5973, 0.7653], ["Er", 0.2096, 0.0151, 0.8284], ["O", 0.0049, 0.0541, 0.9611], ["O", 0.4874, 0.9592, 0.8606], ["Nb", 0.8872, 0.7465, 0.8742], ["O", 0.6184, 0.3646, 0.8278], ["O", 0.8417, 0.0808, 0.7664], ["O", 0.0424, 0.3613, 0.6873], ["Er", 0.6436, 0.9913, 0.6692], ["O", 0.9246, 0.9077, 0.7591], ["Er", 0.0156, 0.2602, 0.9431], ["O", 0.8136, 0.7517, 0.6994], ["Nb", 0.5092, 0.8365, 0.9404], ["O", 0.8252, 0.7003, 0.6435], ["Nb", 0.8219, 0.2428, 0.7613], ["O", 0.5669, 0.4694, 0.694], ["Er", 0.6192, 0.1362, 0.8309], ["O", 0.8226, 0.8654, 0.8829], ["O", 0.2299, 0.6438, 0.7571], ["O", 0.0155, 0.0396, 0.6459], ["Nb", 0.3957, 0.9827, 0.8919], ["O", 0.4958, 0.4657, 0.9591], ["O", 0.1505, 0.1838, 0.7023], ["Er", 0.7557, 0.5185, 0.7243], ["O", 0.9999, 0.535, 0.8765], ["O", 0.2512, 0.9878, 0.8747], ["Er", 0.8404, 0.4831, 0.8385], ["O", 0.8822, 0.4099, 0.7379], ["O", 0.5004, 0.1686, 0.9098], ["O", 0.7108, 0.2461, 0.7891], ["O", 0.5633, 0.3288, 0.7437], ["O", 0.4496, 0.5557, 0.7459], ["Er", 0.6191, 0.6681, 0.6684], ["Er", 0.3517, 0.5052, 0.9285], ["O", 0.8261, 0.2926, 0.8516], ["O", 0.3335, 0.1699, 0.9592], ["O", 0.5132, 0.4693, 0.6412], ["O", 0.7181, 0.9971, 0.8261], ["O", 0.1463, 0.4432, 0.908], ["O", 0.512, 0.9987, 0.9602], ["O", 0.1411, 0.9163, 0.7871], ["Er", 0.3956, 0.7117, 0.7233], ["O", 0.6568, 0.8426, 0.6412], ["Er", 0.1075, 0.6406, 0.9267], ["O", 0.42, 0.084, 0.8132], ["Er", 0.3063, 0.9716, 0.67], ["O", 0.4286, 0.3741, 0.9048], ["O", 0.3801, 0.0639, 0.7502], ["Er", 0.4937, 0.4413, 0.8538], ["O", 0.6862, 0.1333, 0.7324], ["Nb", 0.0024, 0.367, 0.8755], ["O", 0.4637, 0.9782, 0.7007], ["O", 0.516, 0.6377, 0.8536], ["Er", 0.1529, 0.0104, 0.7462], ["Er", 0.779, 0.9123, 0.7282], ["O", 0.8859, 0.2289, 0.9041], ["O", 0.599, 0.9746, 0.9097], ["Er", 0.6081, 0.8346, 0.8709], ["Nb", 0.965, 0.7596, 0.6752], ["O", 0.2359, 0.689, 0.6898], ["O", 0.8587, 0.0678, 0.6932], ["O", 0.6617, 0.2954, 0.6919], ["O", 0.682, 0.353, 0.64], ["O", 0.1085, 0.3563, 0.846], ["O", 0.9179, 0.5835, 0.6874], ["O", 0.6468, 0.8348, 0.9621], ["O", 0.6039, 0.8118, 0.7632], ["O", 0.1312, 0.8045, 0.959], ["Nb", 0.2074, 0.5356, 0.6685], ["Nb", 0.8304, 0.9708, 0.8], ["O", 0.7526, 0.7772, 0.8065], ["O", 0.9983, 0.7531, 0.9049], ["O", 0.3353, 0.5174, 0.6946], ["O", 0.318, 0.8197, 0.9132], ["Nb", 0.0346, 0.1794, 0.6733], ["Er", 0.4665, 0.2688, 0.7893], ["O", 0.8218, 0.6846, 0.9605], ["O", 0.8181, 0.1705, 0.964], ["O", 0.8269, 0.1785, 0.6443]]}, "structure_after_r2scan": {"lattice_angstrom": [[9.567, 5.524, 0.0], [-9.567, 5.524, 0.0], [0.0, 0.0, 46.528]], "sites_fractional": [["Ga", 0.0084, 0.5027, 0.6031], ["Ga", 0.1602, 0.8309, 0.6039], ["Ga", 0.0015, 0.0047, 0.6061], ["Ga", 0.167, 0.3317, 0.6049], ["Ga", 0.3372, 0.6657, 0.6021], ["Ga", 0.3386, 0.1694, 0.6025], ["Ga", 0.5002, 0.4965, 0.602], ["Ga", 0.6665, 0.8359, 0.6025], ["Ga", 0.496, 0.9974, 0.6031], ["Ga", 0.6704, 0.3356, 0.6004], ["Ga", 0.8335, 0.6715, 0.604], ["Ga", 0.8318, 0.1673, 0.6048], ["N", 0.1709, 0.6708, 0.5896], ["N", 0.3284, 0.9975, 0.5898], ["N", 0.1695, 0.1672, 0.5905], ["N", 0.3331, 0.4954, 0.5892], ["N", 0.4997, 0.8335, 0.5886], ["N", 0.5031, 0.3335, 0.5878], ["N", 0.6657, 0.6668, 0.5895], ["N", 0.8361, 0.0032, 0.5903], ["N", 0.6655, 0.1653, 0.5893], ["N", 0.8403, 0.5064, 0.5901], ["N", 0.9984, 0.8378, 0.5901], ["N", 0.0004, 0.3318, 0.5899], ["Ga", 0.1674, 0.6677, 0.5474], ["Ga", 0.3324, 0.9993, 0.5476], ["Ga", 0.1666, 0.1666, 0.5481], ["Ga", 0.3328, 0.4986, 0.5473], ["Ga", 0.5, 0.8334, 0.5471], ["Ga", 0.5, 0.3333, 0.5464], ["Ga", 0.6667, 0.6668, 0.5474], ["Ga", 0.8345, 0.001, 0.548], ["Ga", 0.6668, 0.1657, 0.5473], ["Ga", 0.8352, 0.5019, 0.5475], ["Ga", 0.9999, 0.8347, 0.5479], ["Ga", 1.0, 0.3326, 0.5478], ["N", 0.0, 0.5, 0.5335], ["N", 0.1667, 0.8333, 0.5335], ["N", 0.0, 0.0, 0.5335], ["N", 0.1667, 0.3333, 0.5335], ["N", 0.3333, 0.6667, 0.5335], ["N", 0.3333, 0.1667, 0.5335], ["N", 0.5, 0.5, 0.5335], ["N", 0.6667, 0.8333, 0.5335], ["N", 0.5, 0.0, 0.5335], ["N", 0.6667, 0.3333, 0.5335], ["N", 0.8333, 0.6667, 0.5335], ["N", 0.8333, 0.1667, 0.5335], ["Ga", 0.0, 0.5, 0.4914], ["Ga", 0.1667, 0.8333, 0.4914], ["Ga", 0.0, 0.0, 0.4914], ["Ga", 0.1667, 0.3333, 0.4914], ["Ga", 0.3333, 0.6667, 0.4914], ["Ga", 0.3333, 0.1667, 0.4914], ["Ga", 0.5, 0.5, 0.4914], ["Ga", 0.6667, 0.8333, 0.4914], ["Ga", 0.5, 0.0, 0.4914], ["Ga", 0.6667, 0.3333, 0.4914], ["Ga", 0.8333, 0.6667, 0.4914], ["Ga", 0.8333, 0.1667, 0.4914], ["N", 0.1667, 0.6667, 0.4776], ["N", 0.3333, 1.0, 0.4776], ["N", 0.1667, 0.1667, 0.4776], ["N", 0.3333, 0.5, 0.4776], ["N", 0.5, 0.8333, 0.4776], ["N", 0.5, 0.3333, 0.4776], ["N", 0.6667, 0.6667, 0.4776], ["N", 0.8333, 1.0, 0.4776], ["N", 0.6667, 0.1667, 0.4776], ["N", 0.8333, 0.5, 0.4776], ["N", 0.0, 0.8333, 0.4776], ["N", 1.0, 0.3333, 0.4776], ["Ga", 0.1667, 0.6667, 0.4356], ["Ga", 0.3333, 1.0, 0.4356], ["Ga", 0.1667, 0.1667, 0.4356], ["Ga", 0.3333, 0.5, 0.4356], ["Ga", 0.5, 0.8333, 0.4356], ["Ga", 0.5, 0.3333, 0.4356], ["Ga", 0.6667, 0.6667, 0.4356], ["Ga", 0.8333, 1.0, 0.4356], ["Ga", 0.6667, 0.1667, 0.4356], ["Ga", 0.8333, 0.5, 0.4356], ["Ga", 0.0, 0.8333, 0.4356], ["Ga", 1.0, 0.3333, 0.4356], ["N", 0.0, 0.5, 0.4218], ["N", 0.1667, 0.8333, 0.4218], ["N", 0.0, 0.0, 0.4218], ["N", 0.1667, 0.3333, 0.4218], ["N", 0.3333, 0.6667, 0.4218], ["N", 0.3333, 0.1667, 0.4218], ["N", 0.5, 0.5, 0.4218], ["N", 0.6667, 0.8333, 0.4218], ["N", 0.5, 0.0, 0.4218], ["N", 0.6667, 0.3333, 0.4218], ["N", 0.8333, 0.6667, 0.4218], ["N", 0.8333, 0.1667, 0.4218], ["Ga", 0.0, 0.5, 0.3797], ["Ga", 0.1667, 0.8333, 0.3797], ["Ga", 0.0, 0.0, 0.3797], ["Ga", 0.1667, 0.3333, 0.3797], ["Ga", 0.3333, 0.6667, 0.3797], ["Ga", 0.3333, 0.1667, 0.3797], ["Ga", 0.5, 0.5, 0.3797], ["Ga", 0.6667, 0.8333, 0.3797], ["Ga", 0.5, 0.0, 0.3797], ["Ga", 0.6667, 0.3333, 0.3797], ["Ga", 0.8333, 0.6667, 0.3797], ["Ga", 0.8333, 0.1667, 0.3797], ["N", 0.1667, 0.6667, 0.366], ["N", 0.3333, 1.0, 0.366], ["N", 0.1667, 0.1667, 0.366], ["N", 0.3333, 0.5, 0.366], ["N", 0.5, 0.8333, 0.366], ["N", 0.5, 0.3333, 0.366], ["N", 0.6667, 0.6667, 0.366], ["N", 0.8333, 1.0, 0.366], ["N", 0.6667, 0.1667, 0.366], ["N", 0.8333, 0.5, 0.366], ["N", 0.0, 0.8333, 0.366], ["N", 1.0, 0.3333, 0.366], ["H", 0.3333, 1.0, 0.3441], ["H", 0.1667, 0.1667, 0.3441], ["H", 0.3333, 0.5, 0.3441], ["H", 0.5, 0.8333, 0.3441], ["H", 0.6667, 0.6667, 0.3441], ["H", 0.6667, 0.1667, 0.3441], ["H", 0.8333, 0.5, 0.3441], ["H", 0.0, 0.8333, 0.3441], ["H", 1.0, 0.3333, 0.3441], ["Ga", 0.9992, 0.4932, 0.9975], ["Ga", 0.1594, 0.8286, 0.9979], ["Ga", 0.9993, 0.0085, 0.9984], ["Ga", 0.1772, 0.3381, 0.0004], ["Ga", 0.3314, 0.6655, 0.9995], ["Ga", 0.3302, 0.1631, 0.0002], ["Ga", 0.5015, 0.498, 0.999], ["Ga", 0.6661, 0.8311, 0.0018], ["Ga", 0.4997, 0.9992, 0.0001], ["Ga", 0.6661, 0.3329, 0.9989], ["Ga", 0.8314, 0.6674, 0.9987], ["Ga", 0.8295, 0.1639, 0.0027], ["N", 0.1638, 0.6637, 0.0125], ["N", 0.3295, 0.9955, 0.0123], ["N", 0.1688, 0.1682, 0.0139], ["N", 0.3401, 0.5052, 0.0138], ["N", 0.4972, 0.8319, 0.014], ["N", 0.4991, 0.3308, 0.0132], ["N", 0.6637, 0.6629, 0.0139], ["N", 0.831, 0.9979, 0.0146], ["N", 0.6629, 0.1675, 0.0142], ["N", 0.834, 0.4987, 0.0119], ["N", 0.9988, 0.838, 0.0128], ["N", 0.0038, 0.3312, 0.0137], ["Ga", 0.166, 0.6663, 0.0549], ["Ga", 0.3322, 0.9988, 0.0551], ["Ga", 0.1665, 0.1665, 0.0557], ["Ga", 0.3348, 0.5012, 0.0557], ["Ga", 0.4992, 0.8329, 0.0558], ["Ga", 0.5001, 0.3332, 0.0554], ["Ga", 0.6663, 0.6656, 0.0557], ["Ga", 0.8337, 0.9995, 0.0562], ["Ga", 0.6657, 0.1671, 0.056], ["Ga", 0.8338, 0.5, 0.0547], ["Ga", 0.9999, 0.8344, 0.0548], ["Ga", 0.0013, 0.334, 0.0555], ["N", 0.0, 0.5, 0.0696], ["N", 0.1667, 0.8333, 0.0696], ["N", 0.0, 0.0, 0.0696], ["N", 0.1667, 0.3333, 0.0696], ["N", 0.3333, 0.6667, 0.0696], ["N", 0.3333, 0.1667, 0.0696], ["N", 0.5, 0.5, 0.0696], ["N", 0.6667, 0.8333, 0.0696], ["N", 0.5, 0.0, 0.0696], ["N", 0.6667, 0.3333, 0.0696], ["N", 0.8333, 0.6667, 0.0696], ["N", 0.8333, 0.1667, 0.0696], ["Ga", 0.0, 0.5, 0.1116], ["Ga", 0.1667, 0.8333, 0.1116], ["Ga", 0.0, 0.0, 0.1116], ["Ga", 0.1667, 0.3333, 0.1116], ["Ga", 0.3333, 0.6667, 0.1116], ["Ga", 0.3333, 0.1667, 0.1116], ["Ga", 0.5, 0.5, 0.1116], ["Ga", 0.6667, 0.8333, 0.1116], ["Ga", 0.5, 0.0, 0.1116], ["Ga", 0.6667, 0.3333, 0.1116], ["Ga", 0.8333, 0.6667, 0.1116], ["Ga", 0.8333, 0.1667, 0.1116], ["N", 0.1667, 0.6667, 0.1254], ["N", 0.3333, 1.0, 0.1254], ["N", 0.1667, 0.1667, 0.1254], ["N", 0.3333, 0.5, 0.1254], ["N", 0.5, 0.8333, 0.1254], ["N", 0.5, 0.3333, 0.1254], ["N", 0.6667, 0.6667, 0.1254], ["N", 0.8333, 1.0, 0.1254], ["N", 0.6667, 0.1667, 0.1254], ["N", 0.8333, 0.5, 0.1254], ["N", 0.0, 0.8333, 0.1254], ["N", 1.0, 0.3333, 0.1254], ["Ga", 0.1667, 0.6667, 0.1675], ["Ga", 0.3333, 1.0, 0.1675], ["Ga", 0.1667, 0.1667, 0.1675], ["Ga", 0.3333, 0.5, 0.1675], ["Ga", 0.5, 0.8333, 0.1675], ["Ga", 0.5, 0.3333, 0.1675], ["Ga", 0.6667, 0.6667, 0.1675], ["Ga", 0.8333, 1.0, 0.1675], ["Ga", 0.6667, 0.1667, 0.1675], ["Ga", 0.8333, 0.5, 0.1675], ["Ga", 0.0, 0.8333, 0.1675], ["Ga", 1.0, 0.3333, 0.1675], ["N", 0.0, 0.5, 0.1812], ["N", 0.1667, 0.8333, 0.1812], ["N", 0.0, 0.0, 0.1812], ["N", 0.1667, 0.3333, 0.1812], ["N", 0.3333, 0.6667, 0.1812], ["N", 0.3333, 0.1667, 0.1812], ["N", 0.5, 0.5, 0.1812], ["N", 0.6667, 0.8333, 0.1812], ["N", 0.5, 0.0, 0.1812], ["N", 0.6667, 0.3333, 0.1812], ["N", 0.8333, 0.6667, 0.1812], ["N", 0.8333, 0.1667, 0.1812], ["Ga", 0.0, 0.5, 0.2233], ["Ga", 0.1667, 0.8333, 0.2233], ["Ga", 0.0, 0.0, 0.2233], ["Ga", 0.1667, 0.3333, 0.2233], ["Ga", 0.3333, 0.6667, 0.2233], ["Ga", 0.3333, 0.1667, 0.2233], ["Ga", 0.5, 0.5, 0.2233], ["Ga", 0.6667, 0.8333, 0.2233], ["Ga", 0.5, 0.0, 0.2233], ["Ga", 0.6667, 0.3333, 0.2233], ["Ga", 0.8333, 0.6667, 0.2233], ["Ga", 0.8333, 0.1667, 0.2233], ["N", 0.1667, 0.6667, 0.237], ["N", 0.3333, 1.0, 0.237], ["N", 0.1667, 0.1667, 0.237], ["N", 0.3333, 0.5, 0.237], ["N", 0.5, 0.8333, 0.237], ["N", 0.5, 0.3333, 0.237], ["N", 0.6667, 0.6667, 0.237], ["N", 0.8333, 1.0, 0.237], ["N", 0.6667, 0.1667, 0.237], ["N", 0.8333, 0.5, 0.237], ["N", 0.0, 0.8333, 0.237], ["N", 1.0, 0.3333, 0.237], ["H", 0.3333, 1.0, 0.259], ["H", 0.1667, 0.1667, 0.259], ["H", 0.3333, 0.5, 0.259], ["H", 0.5, 0.8333, 0.259], ["H", 0.6667, 0.6667, 0.259], ["H", 0.6667, 0.1667, 0.259], ["H", 0.8333, 0.5, 0.259], ["H", 0.0, 0.8333, 0.259], ["H", 1.0, 0.3333, 0.259], ["O", 0.0381, 0.5036, 0.6424], ["O", 0.295, 0.2275, 0.8248], ["O", 0.1204, 0.8968, 0.6984], ["O", 0.0284, 0.3559, 0.7751], ["O", 0.2125, 0.3621, 0.9614], ["O", 0.9788, 0.5673, 0.7981], ["Nb", 0.0502, 0.5518, 0.7621], ["O", 0.2545, 0.2295, 0.763], ["O", 0.1287, 0.8257, 0.6442], ["O", 0.5902, 0.8008, 0.6999], ["O", 0.6422, 0.3176, 0.9575], ["O", 0.3812, 0.1846, 0.6421], ["Er", 0.9683, 0.8483, 0.9395], ["O", 0.1592, 0.3239, 0.6449], ["O", 0.9864, 0.0473, 0.8112], ["Er", 0.1417, 0.2617, 0.8036], ["Nb", 0.5212, 0.149, 0.7237], ["O", 0.9921, 0.6682, 0.746], ["Er", 0.6887, 0.1692, 0.9318], ["Er", 0.9451, 0.7497, 0.7872], ["O", 0.4771, 0.9832, 0.642], ["O", 0.4951, 0.4754, 0.803], ["O", 0.0012, 0.7927, 0.838], ["Nb", 0.4784, 0.3034, 0.9381], ["O", 0.4977, 0.7015, 0.911], ["Er", 0.8605, 0.3616, 0.6685], ["O", 0.3351, 0.629, 0.6407], ["Nb", 0.5907, 0.6211, 0.7774], ["Nb", 0.5356, 0.3346, 0.6648], ["O", 0.743, 0.5467, 0.8609], ["O", 0.0109, 0.4702, 0.9585], ["O", 0.335, 0.6699, 0.958], ["O", 0.4033, 0.1966, 0.6953], ["Er", 0.3619, 0.3502, 0.7227], ["O", 0.7299, 0.5959, 0.7627], ["Er", 0.2126, 1.0, 0.8282], ["O", 0.0015, 0.0406, 0.9591], ["O", 0.4895, 0.9437, 0.8612], ["Nb", 0.8946, 0.7195, 0.8712], ["O", 0.5967, 0.3173, 0.8286], ["O", 0.8451, 0.0738, 0.7646], ["O", 0.0324, 0.3487, 0.6873], ["Er", 0.638, 0.9827, 0.6693], ["O", 0.9278, 0.8959, 0.7569], ["Er", 0.0133, 0.2681, 0.9424], ["O", 0.8243, 0.7565, 0.6986], ["Nb", 0.5086, 0.8312, 0.9402], ["O", 0.8319, 0.7008, 0.6437], ["Nb", 0.8335, 0.239, 0.7621], ["O", 0.5753, 0.4766, 0.6946], ["Er", 0.6068, 0.1092, 0.8295], ["O", 0.8196, 0.827, 0.8833], ["O", 0.2384, 0.6395, 0.7569], ["O", 0.0135, 0.0348, 0.6462], ["Nb", 0.4029, 0.9791, 0.8918], ["O", 0.4929, 0.4632, 0.9584], ["O", 0.147, 0.1763, 0.703], ["Er", 0.7602, 0.5076, 0.7233], ["O", 0.9887, 0.5202, 0.8663], ["O", 0.2602, 0.9858, 0.8744], ["Er", 0.8215, 0.4378, 0.8318], ["O", 0.8849, 0.4049, 0.7382], ["O", 0.5038, 0.1642, 0.9098], ["O", 0.7419, 0.2512, 0.7932], ["O", 0.5575, 0.3277, 0.7441], ["O", 0.4576, 0.5534, 0.7473], ["Er", 0.6381, 0.6741, 0.6687], ["Er", 0.3472, 0.4971, 0.9269], ["O", 0.8117, 0.2615, 0.8515], ["O", 0.3364, 0.1692, 0.9592], ["O", 0.5209, 0.4778, 0.6418], ["O", 0.6961, 0.9629, 0.8247], ["O", 0.1424, 0.4463, 0.907], ["O", 0.5135, 0.9935, 0.9603], ["O", 0.1463, 0.9211, 0.7857], ["Er", 0.3877, 0.6854, 0.722], ["O", 0.6544, 0.8383, 0.6416], ["Er", 0.1203, 0.6451, 0.9301], ["O", 0.413, 0.0593, 0.8112], ["Er", 0.3133, 0.9872, 0.6687], ["O", 0.4279, 0.3699, 0.9043], ["O", 0.3763, 0.0631, 0.7491], ["Er", 0.4979, 0.4274, 0.8516], ["O", 0.6788, 0.135, 0.7359], ["Nb", 0.9938, 0.3591, 0.8735], ["O", 0.4686, 0.9898, 0.6984], ["O", 0.5146, 0.6212, 0.8544], ["Er", 0.1508, 0.0068, 0.7447], ["Er", 0.7834, 0.903, 0.7273], ["O", 0.88, 0.2373, 0.9053], ["O", 0.6044, 0.9695, 0.9101], ["Er", 0.61, 0.8155, 0.8715], ["Nb", 0.9749, 0.7579, 0.6751], ["O", 0.228, 0.6674, 0.6918], ["O", 0.8524, 0.0598, 0.6935], ["O", 0.6673, 0.3034, 0.6932], ["O", 0.6828, 0.351, 0.6404], ["O", 0.0941, 0.3283, 0.8454], ["O", 0.9191, 0.5784, 0.6869], ["O", 0.6427, 0.8268, 0.9623], ["O", 0.6383, 0.8149, 0.7669], ["O", 0.1239, 0.8035, 0.9587], ["Nb", 0.2016, 0.5216, 0.6684], ["Nb", 0.8037, 0.9392, 0.7975], ["O", 0.7591, 0.7543, 0.807], ["O", 0.9947, 0.7229, 0.9043], ["O", 0.3249, 0.4969, 0.6958], ["O", 0.3222, 0.8202, 0.9144], ["Nb", 0.0305, 0.1716, 0.6742], ["Er", 0.4473, 0.2458, 0.7891], ["O", 0.8197, 0.684, 0.9606], ["O", 0.8203, 0.1697, 0.9639], ["O", 0.8183, 0.1707, 0.6448]]}, "definitions": "The barrier for holes is the channel's valence edge less the insulator's, and that for electrons is the insulator's conduction edge less the channel's. By our own rule, the glass's valence edge passes over one filled level for every 20 anions, which in oxides usually puts it 0.2 to 0.7 eV under the highest, and with nitrogen can put it further. Its conduction edge passes over up to as many empty levels that are spread over fewer than ten atoms.", "run_times": ["r²SCAN and HSE06 on the channel's crystal in our DFT code (4 atoms): 11 s on 16 vCPUs (Intel Xeon).", "melt, quench and vibrations of the glass with PET-MAD, 6 runs (99 atoms): 992 to 2,217 s each on 4 vCPUs (AMD EPYC, Intel Xeon).", "r²SCAN relaxation of the glass in our DFT code, 6 runs (99 atoms): 224 to 645 s each on 16 vCPUs (AMD EPYC, Intel Xeon).", "levels of the glass in our DFT code, once with HSE06 and twice with dielectric-dependent PBE0, 6 runs (99 atoms): 274 to 378 s each on 16 vCPUs (AMD EPYC).", "melt and quench of the insulator on the channel with PET-MAD, 10 runs (281 atoms): 888 to 5,914 s each on 16 vCPUs (AMD EPYC, Intel Xeon).", "r²SCAN relaxation of the stack in our DFT code, 10 runs (371 atoms): 535 to 1,474 s each on 16 vCPUs (AMD EPYC, Intel Xeon)."]}